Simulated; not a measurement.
{"formula": "K2CaMgH6", "space_group": "Fm-3m", "property": "relaxed structure and formation energy", "method": {"name": "r²SCAN", "program": "dft", "known_error": "On compounds other than oxides and halides in our tests, it missed measured formation enthalpies by 0.06 eV per atom and volumes by 1.6% on average. Its competing phases and elements may have used any of our builds. Put on one zero, their energies agreed within 0.13 meV per atom in nine of ten, but about one magnetic run in fifty ended in another state."}, "notes": ["A learned potential took the relaxation's first steps, and DFT finished it. No distortion of lower symmetry was looked for, except any that an order of spins or orbitals brings, so the crystal may be unstable against one.", "The hull is built from a list of measured and predicted phases of these elements, in the same method. Most of those were relaxed by a learned potential and then loosely by DFT, which in a few left the potential's cell as it was.", "The formation energy leaves out zero-point energy, which matters with so much hydrogen.", "The formation energy is relative to bcc K, fcc Ca, hcp Mg and H₂ molecules.", "Our list of phases has no other structure of this formula, so none was compared.", "The gap in r²SCAN is typically 20 to 30% too narrow, by our tests."], "values": {"formation_energy_eV_per_atom": -0.416, "energy_above_hull_meV_per_atom": 32, "cohesive_energy_eV_per_atom": 2.37, "band_gap_eV": 3.74, "gap_is_direct": false, "least_direct_gap_eV": 3.8, "density_g_per_cm3": 1.65, "volume_Å3_per_atom": 14.94, "magnetic_order": "none", "dimensions_of_bonding": 3, "is_polar": false, "nearest_neighbours_Å": {"Mg–H": 1.98, "Ca–H": 2.23, "K–H": 2.98}, "neighbours": {"K": "12 H at 2.98 Å [KH₁₂ cuboctahedron]", "Ca": "6 H at 2.23 Å [CaH₆ octahedron]", "Mg": "6 H at 1.98 Å [MgH₆ octahedron]", "H": "1 Mg at 1.98 Å, 1 Ca at 2.23 Å and 4 K at 2.98 Å"}, "shortest_distances_of_other_pairs_Å": {"K–Ca": 3.65, "K–Mg": 3.65}, "lowest_mixture_of_other_formulas": [{"formula": "K2MgH4", "space_group": "I4/mmm", "share_of_atoms": 0.7, "formation_energy_eV_per_atom": -0.352, "structure_is_from": "the Materials Project"}, {"formula": "CaH2", "space_group": "Pnma", "share_of_atoms": 0.3, "formation_energy_eV_per_atom": -0.673, "structure_is_from": "the Materials Project"}], "energy_above_that_mixture_meV_per_atom": 32}, "structure": {"cell": {"a": 8.423}, "sites": [["K", "8c", 0.25, 0.25, 0.25], ["Ca", "4a", 0, 0, 0], ["Mg", "4b", 0.5, 0.5, 0.5], ["H", "24e", 0.2645, 0, 0]], "relaxed_in": "r²SCAN", "before_relaxation": {"source": "a calculated one from the Open Quantum Materials Database", "space_group": "Fm-3m", "cell": {"a": 8.346}, "sites": [["K", "8c", 0.25, 0.25, 0.25], ["Ca", "4a", 0, 0, 0], ["Mg", "4b", 0.5, 0.5, 0.5], ["H", "24e", 0.2643, 0, 0]]}}, "notes_on_the_results": {"notes": ["Through its 6 H, Ca shares corners with 6 Mg. Through its 6 H, Mg shares corners with 6 Ca. That count leaves out K.", "No moments survive from a start with parallel spins.", "The band gap is indirect, from W to X. The least direct gap lies at X."]}, "run_times": {"relaxation_and_ground_state": ["The learned potential PET-MAD, first guess at the structure, which DFT may not use (10 atoms): 12 s on 4 vCPUs (Intel Xeon).", "r²SCAN single point, 2 runs (10 atoms): 7 s (4×4×4 k-mesh, spin-polarised) and 8 s (7×7×7 k-mesh) on 4 vCPUs (Intel Xeon).", "r²SCAN relaxation (10 atoms, 4×4×4 k-mesh, 4 steps): 8 s on 4 vCPUs (Intel Xeon).", "r²SCAN single point with band energies, 3 runs (10 atoms, 4×4×4 k-mesh): from 6 s (bands at 23 k-points) to 10 s (bands at 34 k-points) on 4 vCPUs (Intel Xeon), summing to 23 s.", "Together these used 3.9 vCPU-minutes."]}}